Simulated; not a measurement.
{"formula": "C7H8O3S", "space_group": "P2_12_12_1", "property": "relaxed structure and formation energy", "method": {"name": "r²SCAN+rVV10", "program": "dft", "known_error": "On molecular and organic crystals with hydrogen in our tests, none with a Hubbard U, it put 14 formation energies 0.1 eV per atom below their measured enthalpies, and made volumes 5% too small, on average. Its competing phases and elements may have used any of our builds. Put on one zero, their energies agreed within 0.13 meV per atom in nine of ten, but about one magnetic run in fifty ended in another state."}, "notes": ["The hull is built from a list of measured and predicted phases of these elements, in the same method. Most of those were relaxed by a learned potential and then loosely by DFT, which in a few left the potential's cell as it was.", "The formation energy leaves out zero-point energy, which matters with so much hydrogen.", "The cohesive energy is relative to free atoms, and not to free molecules.", "An organic compound can lie far above the hull and still keep, since its bonds change only over high barriers.", "The groups are judged by their atoms' distances, and leave out bonds to metals.", "A label such as C1 counts that element's sites, in the structure's order.", "The formation energy is relative to graphite, H₂ molecules, O₂ molecules and orthorhombic S₈.", "Our list of phases has no other structure of this formula, so none was compared.", "In a crystal of molecules, the gap in r²SCAN+rVV10 was typically 35 to 45% narrower than by G₀W₀ in our tests."], "structure": {"cell": {"a": 4.835, "b": 7.808, "c": 18.507}, "sites": [["C", "4a", -0.0024, 0.1092, 0.0801], ["C", "4a", 0.0213, 0.0532, 0.3656], ["C", "4a", 0.0559, 0.3871, 0.1207], ["C", "4a", 0.1467, 0.5516, 0.716], ["C", "4a", 0.1998, 0.9171, 0.596], ["C", "4a", 0.228, 0.672, 0.6666], ["C", "4a", 0.2391, 0.1533, 0.4027], ["H", "4a", -0.0159, 0.5595, 0.7556], ["H", "4a", 0.0605, 0.5439, 0.4696], ["H", "4a", 0.0734, 0.8683, 0.5516], ["H", "4a", 0.1293, 0.5624, 0.375], ["H", "4a", 0.0776, 0.9273, 0.9106], ["H", "4a", 0.1575, 0.0529, 0.6042], ["H", "4a", 0.2004, 0.7377, 0.8688], ["H", "4a", 0.1889, 0.7509, 0.9984], ["O", "4a", 0.0627, 0.7879, 0.431], ["O", "4a", 0.1217, 0.8326, 0.6622], ["O", "4a", 0.1448, 0.2125, 0.472], ["S", "4a", 0.1673, 0.6333, 0.2057]], "relaxed_in": "r²SCAN+rVV10", "before_relaxation": {"source": "a measured one from the Crystallography Open Database", "space_group": "P2_12_12_1", "cell": {"a": 4.951, "b": 7.895, "c": 18.742}, "sites": [["C", "4a", 0.0091, 0.1222, 0.0817], ["C", "4a", 0.0126, 0.0618, 0.3659], ["C", "4a", 0.0644, 0.3986, 0.1212], ["C", "4a", 0.1462, 0.5392, 0.715], ["C", "4a", 0.1946, 0.9034, 0.5977], ["C", "4a", 0.2239, 0.6588, 0.6671], ["C", "4a", 0.2299, 0.1587, 0.4028], ["H", "4a", 0.0088, 0.5548, 0.7498], ["H", "4a", 0.0412, 0.5555, 0.461], ["H", "4a", 0.0853, 0.858, 0.5578], ["H", "4a", 0.1001, 0.5809, 0.3776], ["H", "4a", 0.1124, 0.916, 0.9108], ["H", "4a", 0.1562, 0.026, 0.6019], ["H", "4a", 0.2115, 0.7458, 0.8723], ["H", "4a", 0.2341, 0.7438, 0.9948], ["O", "4a", 0.0488, 0.799, 0.4308], ["O", "4a", 0.1188, 0.8191, 0.6631], ["O", "4a", 0.1341, 0.223, 0.4703], ["S", "4a", 0.1706, 0.6436, 0.2044]]}}, "values": {"formation_energy_eV_per_atom": -0.267, "energy_above_hull_meV_per_atom": 272, "cohesive_energy_eV_per_atom": 4.7, "band_gap_eV": 3.71, "gap_is_direct": true, "least_direct_gap_eV": 3.71, "density_g_per_cm3": 1.64, "volume_Å3_per_atom": 9.19, "magnetic_order": "none", "covalent_groups_of_non_metals_per_formula_unit": {"C7H8O3S": 1}, "dimensions_of_bonding": 0, "is_polar": false, "nearest_neighbours_Å": {"H–O": 0.98, "C–H": 1.08, "C–O": 1.36, "C–C": 1.37, "C–S": 1.71}, "neighbours": {"C1, C5 and C7": "2 H at 1.09 to 1.10 Å (108 to 110° apart), 1 O at 1.44 Å and 1 C at 1.48 to 1.51 Å (O–C–C 111°)", "C2": "2 C at 1.37 and 1.48 Å (127° apart) and 1 S at 1.72 Å", "C3 and C6": "1 O at 1.36 Å and 2 C at 1.37 to 1.42 Å", "C4": "1 H at 1.08 Å, 1 C at 1.37 Å and 1 S at 1.71 Å (C–C–S 111°)", "H1, H2, H3, H4, H5, H6 and H7": "1 C at 1.08 to 1.10 Å", "H8": "1 O at 0.98 Å, facing 1 O at 1.73 Å (O–H···O 166°)", "O1 and O2": "2 C at 1.36 to 1.44 Å (112° apart)", "O3": "1 H at 0.98 Å and 1 C at 1.44 Å", "S": "2 C at 1.71 and 1.72 Å (93° apart)"}, "lowest_mixture_of_other_formulas": [{"formula": "H2O", "space_group": "R-3", "share_of_atoms": 0.474, "formation_energy_eV_per_atom": -1.067, "structure_is_from": "the Materials Project"}, {"formula": "C", "share_of_atoms": 0.342}, {"formula": "CH4", "space_group": "I-43m", "share_of_atoms": 0.132, "formation_energy_eV_per_atom": -0.258, "structure_is_from": "the Materials Project"}, {"formula": "S", "share_of_atoms": 0.053}], "energy_above_that_mixture_meV_per_atom": 272}, "measured": ["Measured at 120 K: a = 4.951 Å, b = 7.895 Å and c = 18.742 Å (Crystal Structure Report Archive 264, 2007; COD 1519868). The relaxed volume is 4.6% smaller. In the measured cell, the relaxed fractional coordinates put every atom but H within 0.13 Å of its measured place, and every H within 0.24 Å. A measured place of H is often rough, above all where it was found with X-rays, which hardly see H and put it too near the atom that it is bonded to."], "notes_on_the_results": {"notes": ["DFT reaches this structure both by itself and after a learned potential has taken the relaxation's first steps. No distortion of lower symmetry was looked for, except any that an order of spins or orbitals brings, so the crystal may be unstable against one.", "The strongest bonds, judged by their lengths, form separate C₇H₈O₃S groups, and the shortest contact between those is H–O at 1.73 Å. Between atoms other than H it is O–O at 2.70 Å.", "No moments survive from a start with parallel spins.", "The band gap is direct, at a point near k = (0.48, 0, 0). The valence bands are as high at the zone-boundary point k = (0.5, 0, 0.5), to within 0.01 eV. Here k is in the reciprocal axes of the conventional cell."]}, "run_times": {"relaxation_and_ground_state": ["The learned potential PET-MAD, first guess at the structure, which DFT may not use (76 atoms): 37 s on 4 vCPUs (AMD EPYC).", "r²SCAN+rVV10 single point, 2 runs (76 atoms, 18 k-points, spin-polarised): 24 to 28 s each on 16 vCPUs (AMD EPYC).", "r²SCAN+rVV10 relaxation, 4 runs (76 atoms): from 13 s (12 k-points, 3 steps) to 51 s (12 k-points, 13 steps) on 16 vCPUs, summing to 2.1 min.", "r²SCAN+rVV10 single point with band energies, 5 runs (76 atoms, 18 k-points): from 15 s (bands at 6 k-points) to 59 s (bands at 41 k-points) on 16 vCPUs, summing to 2.6 min.", "Together these used 91 vCPU-minutes."]}}